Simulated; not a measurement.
{"material": "amorphous Si₅₂Y₄₀B₈ oxynitride with 51% N", "family": "silicate glasses and oxynitrides", "design": {"base": "Si", "second": "Y", "second_percent": 40, "third": "B", "third_percent": 8, "fourth": null, "fourth_percent": 0, "nitrogen": 51}, "nominal_atomic_percent": {"B": 3.33, "N": 29.77, "O": 28.6, "Si": 21.65, "Y": 16.65}, "method": "One cell of this glass, which learned potentials quenched from the melt and DFT then relaxed. One cell's values scatter about the glass's. Springs kept the hot anions from pairing. So fast a quench leaves more disorder than a real glass has, and the composition may really crystallise or unmix. VASP then calculated the cells in r²SCAN+rVV10 at one k-point, without spin. A cell counts as relaxed if no force is over 0.15 eV/Å. A learned potential proposes how the ions follow a strain or a field, and directions in which it slides are pinned. That can leave one cell's modulus a fifth too high. The moduli are Voigt's averages, an upper bound. Neighbours are counted within 1.32 times the cation's usual distance to its three nearest anions, and their means are over the cations. The mean bond length averages each kind of bond's median. The formation energy is from the elements' crystals and molecules, whose runs had their own cutoff and k-meshes, with no correction. The electrons' responses are plain r²SCAN's. The spectrum is of independent electrons on a finer mesh, with the empty bands raised by HSE06's shift. Tauc's line is fitted where α is 30,000 to 200,000 per cm, and no gap is given where it ends well below the cells' lowest transitions. The index is at 633 nm, from ε∞ in a finite field, with that spectrum's dispersion.", "check_against_measurements": {"summary": "Against measurements on dense films and bulk glasses of oxides and oxynitrides, this method's mean error, and its root-mean-square error in a change, were: density 1% low and 5% (45 cases); Young's modulus 18% low and 21% (29 cases); index 1% high and 3% (34 cases); dielectric constant κ 3% low and 37% (76 cases); Tauc gap 13% low and 23% (31 cases, and 1 with no value). Over amorphous materials of all sorts, they were 1% high and 2% for 50 bond lengths, and 1% high and 13% for 53 coordination numbers. No formation energy or thermal conductivity was compared.", "properties": {"density": {"bar": "met", "least_change_taken_as_resolved": "12%"}, "Young's modulus": {"bar": "missed, with an error in a change of 21% (23% among films), against a bar of 11% and 64% for predicting no change", "least_change_taken_as_resolved": "26%"}, "refractive index": {"bar": "missed, with an error in a change of 4.1% among films, against a bar of 3.5% and 19% for predicting no change", "least_change_taken_as_resolved": "7%"}, "dielectric constant κ": {"bar": "missed, with an error in a change of 37% (45% among films), against a bar of 15% and 90% for predicting no change", "least_change_taken_as_resolved": "45%"}, "Tauc gap": {"bar": "missed, with an error in a change of 23%, against a bar of 9% and 39% for predicting no change", "least_change_taken_as_resolved": "26%"}, "mean bond length": {"bar": "missed, with an error in a change of 2.7% among films, against a bar of 2% and 22% for predicting no change", "least_change_taken_as_resolved": "4%"}, "mean coordination number": {"bar": "missed, with an error in a change of 13% (15% among films), against a bar of 10% and 69% for predicting no change", "least_change_taken_as_resolved": "17%"}}}, "caution": "Some of these results are doubtful; see the notes after them.", "atoms_in_the_cell": {"B": 3, "N": 30, "O": 29, "Si": 22, "Y": 17}, "density_g_per_cm3": 3.994, "youngs_modulus_gpa": 116.537, "mean_coordination": 4.976, "mean_bond_length_angstrom": 2.047, "formation_energy_ev_per_atom": -2.292, "static_dielectric_constant": 15.544, "refractive_index": 2.013, "tauc_gap_ev": 4.173, "bulk_modulus_gpa": 104.194, "shear_modulus_gpa": 44.358, "electronic_dielectric_constant": 3.914, "hse06_gap_between_levels_at_gamma_ev": 3.762, "failures": [], "structure_from_the_learned_potential": {"cubic_cell_side_angstrom": 10.826, "positions_angstrom": {"B": [[5.734, 6.592, 0.573], [8.478, 8.116, 6.136], [10.352, 4.185, 6.567]], "N": [[0.995, 5.473, 10.285], [8.563, 6.649, 9.166], [8.944, 9.047, 5.112], [0.191, 1.808, 2.833], [10.742, 5.069, 7.796], [9.175, 4.492, 5.75], [7.522, 10.394, 2.142], [5.825, 5.202, 5.234], [0.499, 3.27, 6.097], [4.439, 7.199, 10.794], [0.412, 4.87, 2.201], [7.227, 8.228, 6.782], [4.851, 0.685, 5.623], [0.25, 7.772, 8.596], [10.083, 10.364, 1.333], [2.767, 6.598, 8.39], [5.707, 5.228, 1.087], [0.339, 1.612, 0.026], [5.437, 10.766, 10.381], [4.919, 2.693, 0.569], [9.592, 3.556, 9.749], [9.127, 6.363, 3.519], [8.67, 1.567, 0.46], [3.861, 3.245, 6.159], [4.632, 1.626, 8.645], [7.576, 1.345, 4.539], [6.89, 7.448, 0.458], [9.293, 6.961, 6.479], [5.171, 0.504, 2.893], [5.554, 6.565, 8.181]], "O": [[1.92, 8.189, 10.385], [4.736, 9.483, 8.062], [5.651, 9.174, 4.487], [6.585, 2.401, 2.276], [0.424, 9.221, 3.808], [1.354, 0.0, 9.015], [10.229, 0.528, 5.306], [6.777, 0.318, 7.836], [2.884, 4.46, 1.255], [4.706, 3.462, 3.448], [2.94, 1.163, 10.658], [9.677, 7.772, 0.686], [2.165, 6.858, 1.695], [8.248, 9.789, 10.231], [3.052, 5.173, 4.523], [1.367, 2.874, 8.923], [2.613, 0.701, 7.0], [8.783, 3.811, 2.819], [3.13, 9.772, 4.158], [0.607, 6.163, 5.099], [3.327, 9.185, 1.598], [6.94, 3.723, 8.548], [3.1, 7.715, 5.926], [3.105, 1.911, 2.261], [2.315, 1.559, 4.629], [4.134, 4.718, 9.745], [8.667, 5.412, 0.935], [0.665, 9.537, 6.442], [9.731, 0.909, 8.654]], "Si": [[1.453, 6.902, 9.376], [3.395, 1.558, 5.86], [4.247, 6.268, 9.153], [4.605, 10.445, 4.335], [5.359, 0.075, 8.627], [0.241, 4.193, 9.3], [6.916, 0.947, 3.064], [9.726, 1.903, 9.92], [3.039, 7.89, 0.711], [9.925, 6.68, 8.059], [4.416, 4.288, 4.917], [1.511, 5.401, 1.098], [10.334, 1.254, 1.444], [8.428, 10.702, 0.74], [10.484, 9.756, 5.219], [4.36, 4.309, 0.471], [4.751, 2.133, 2.31], [8.5, 6.845, 0.066], [9.77, 5.999, 5.096], [4.508, 1.429, 10.313], [9.597, 5.158, 2.36], [1.617, 1.418, 9.827]], "Y": [[2.04, 7.564, 4.134], [2.059, 4.988, 6.602], [5.903, 2.435, 7.121], [5.242, 7.414, 6.011], [7.459, 3.596, 10.697], [7.399, 5.471, 7.369], [6.71, 8.382, 8.982], [6.777, 4.576, 3.201], [7.125, 10.372, 5.829], [1.856, 3.353, 3.317], [9.236, 8.665, 2.746], [10.504, 9.542, 9.972], [5.567, 9.487, 1.317], [2.495, 9.205, 7.541], [1.9, 0.159, 2.851], [0.528, 1.183, 7.057], [9.537, 2.464, 4.478]]}}, "structure_relaxed_by_dft": {"cubic_cell_side_angstrom": 10.819, "positions_angstrom": {"B": [[5.732, 6.59, 0.589], [8.476, 8.104, 6.127], [10.384, 4.182, 6.547]], "N": [[0.998, 5.475, 10.297], [8.55, 6.644, 9.168], [8.953, 9.018, 5.096], [0.176, 1.795, 2.834], [10.753, 5.066, 7.795], [9.196, 4.475, 5.733], [7.482, 10.377, 2.088], [5.825, 5.19, 5.256], [0.571, 3.31, 6.049], [4.417, 7.22, 10.809], [0.404, 4.848, 2.22], [7.228, 8.244, 6.777], [4.87, 0.668, 5.608], [0.237, 7.771, 8.592], [10.052, 10.35, 1.342], [2.759, 6.639, 8.417], [5.685, 5.235, 1.11], [0.324, 1.554, 0.006], [5.414, 10.758, 10.373], [4.872, 2.701, 0.58], [9.605, 3.565, 9.767], [9.103, 6.351, 3.518], [8.65, 1.551, 0.418], [3.85, 3.219, 6.116], [4.624, 1.651, 8.656], [7.581, 1.322, 4.479], [6.883, 7.454, 0.46], [9.278, 6.939, 6.48], [5.152, 0.506, 2.878], [5.544, 6.582, 8.185]], "O": [[1.879, 8.2, 10.413], [4.719, 9.489, 8.054], [5.691, 9.163, 4.445], [6.577, 2.399, 2.237], [0.415, 9.243, 3.77], [1.359, 10.807, 8.986], [10.198, 0.518, 5.341], [6.762, 0.32, 7.832], [2.878, 4.465, 1.28], [4.737, 3.468, 3.445], [2.923, 1.119, 10.683], [9.678, 7.76, 0.691], [2.148, 6.855, 1.722], [8.268, 9.771, 10.18], [3.066, 5.183, 4.498], [1.376, 2.865, 8.94], [2.658, 0.674, 7.015], [8.781, 3.787, 2.808], [3.153, 9.732, 4.181], [0.603, 6.186, 5.078], [3.294, 9.186, 1.627], [6.944, 3.73, 8.544], [3.105, 7.628, 5.941], [3.084, 1.936, 2.309], [2.272, 1.481, 4.662], [4.12, 4.743, 9.755], [8.652, 5.41, 0.943], [0.716, 9.486, 6.379], [9.736, 0.967, 8.566]], "Si": [[1.434, 6.911, 9.391], [3.408, 1.524, 5.848], [4.237, 6.296, 9.17], [4.624, 10.423, 4.323], [5.335, 0.093, 8.623], [0.257, 4.194, 9.299], [6.902, 0.939, 3.012], [9.718, 1.903, 9.878], [3.01, 7.89, 0.735], [9.913, 6.668, 8.063], [4.415, 4.283, 4.905], [1.503, 5.39, 1.124], [10.317, 1.243, 1.436], [8.41, 10.685, 0.705], [10.482, 9.744, 5.201], [4.34, 4.321, 0.487], [4.73, 2.142, 2.314], [8.49, 6.846, 0.069], [9.76, 5.993, 5.086], [4.485, 1.433, 10.32], [9.584, 5.148, 2.361], [1.619, 1.396, 9.82]], "Y": [[2.033, 7.59, 4.137], [2.084, 5.081, 6.586], [5.893, 2.463, 7.121], [5.251, 7.407, 6.002], [7.473, 3.585, 10.706], [7.385, 5.476, 7.368], [6.728, 8.406, 8.948], [6.785, 4.569, 3.198], [7.147, 10.38, 5.82], [1.817, 3.338, 3.397], [9.211, 8.67, 2.738], [10.529, 9.526, 9.993], [5.536, 9.459, 1.301], [2.505, 9.185, 7.536], [1.907, 0.147, 2.853], [0.588, 1.21, 7.018], [9.506, 2.44, 4.473]]}}, "notes_on_the_results": {"known_limit": "Over the 6 cells of amorphous Si₅₂Y₄₀B₈ oxynitride with 51% N, 3 of the 20 B atoms have only two neighbours. The learned potential's fast quench often leaves such atoms, so boron's coordination here, and the properties that depend on it, needn't be a real glass's."}, "run_times": ["melt and quench on the learned potential PET-MAD-S 1.6 (with VASP's single points, to correct its pressure), 6 runs (101 to 103 atoms): 6,294 to 9,202 s each on 4 vCPUs (AMD EPYC).", "r²SCAN+rVV10 relaxation in VASP, 6 runs (101 to 103 atoms): 278 to 752 s each on 16 vCPUs (AMD EPYC, Intel Xeon).", "r²SCAN response to a field in VASP, 4 runs (101 to 103 atoms): 817 to 1,730 s each on 16 vCPUs (AMD EPYC, Intel Xeon).", "r²SCAN+rVV10 force constants in VASP, 4 runs (101 to 103 atoms): 495 to 542 s each on 16 vCPUs (AMD EPYC).", "r²SCAN+rVV10 elastic constants in VASP, 6 runs (101 to 103 atoms): 568 to 961 s each on 16 vCPUs (AMD EPYC, Intel Xeon).", "HSE06 levels in VASP, 4 runs (101 to 103 atoms): 189 to 311 s each on 16 vCPUs (AMD EPYC).", "r²SCAN optical spectrum in VASP, 4 runs (101 to 103 atoms): 543 to 815 s each on 16 vCPUs (AMD EPYC, Intel Xeon)."]}